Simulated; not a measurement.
{"formula": "Cu(NO3)2", "space_group": "Pmn2_1", "property": "electric field gradients and quadrupole couplings", "method": {"name": "r²SCAN", "program": "dft", "known_error": "In our tests on 74 crystals, none a known magnet or with a U, 83 quadrupole couplings lay typically 10% from the measured ones, but small ones can be far off, and in four salts with nearly degenerate d orbitals Fe's Mössbauer splittings were mostly 1.6 to 3 times too large."}, "notes": ["The gradients are for atoms at rest. Vzz is the tensor's principal value of largest size. A coupling is the size of eQVzz/h, for the isotope's tabulated quadrupole moment Q (Stone, IAEA, INDC(NDS)-0833, 2021). A site's number counts its element's sites in the structure's order.", "The gradients are those of the magnetic state, whose order, uneven filling of the orbitals or slight distortion can give a site a gradient or an asymmetry that the structure's symmetry forbids. Where it makes a site's atoms differ, the largest is given. An NQR line leaves out the hyperfine field of that order, which would split it.", "The remaining notes are on the crystal's structure and ground state.", "r²SCAN can choose the wrong magnetic order, or give one to a crystal that really has none."], "caution": "Some of these results are doubtful; see the notes after them.", "values": {"sites": {"Cu": {"Vzz_1e21_V_per_m2": -13.1, "asymmetry": 0.35, "Vzz_axis": "at 83° to its shortest bond (to O)", "isotope": "63Cu", "quadrupole_coupling_size_MHz": 69.6, "highest_NQR_line_MHz": 35.5}, "N1": {"Vzz_1e21_V_per_m2": 0.94, "asymmetry": 0.82, "isotope": "14N", "quadrupole_coupling_size_MHz": 0.466, "highest_NQR_line_MHz": 0.445}, "N2": {"Vzz_1e21_V_per_m2": 0.95, "asymmetry": 0.88, "isotope": "14N", "quadrupole_coupling_size_MHz": 0.471, "highest_NQR_line_MHz": 0.457}, "N3": {"Vzz_1e21_V_per_m2": -0.88, "asymmetry": 0.95, "isotope": "14N", "quadrupole_coupling_size_MHz": 0.436, "highest_NQR_line_MHz": 0.43}, "O1": {"Vzz_1e21_V_per_m2": -21.0, "asymmetry": 0.88, "isotope": "17O", "quadrupole_coupling_size_MHz": 13.0, "highest_NQR_line_MHz": 3.5}, "O2": {"Vzz_1e21_V_per_m2": -21.3, "asymmetry": 0.83, "isotope": "17O", "quadrupole_coupling_size_MHz": 13.2, "highest_NQR_line_MHz": 3.58}, "O3": {"Vzz_1e21_V_per_m2": 21.6, "asymmetry": 0.29, "isotope": "17O", "quadrupole_coupling_size_MHz": 13.4, "highest_NQR_line_MHz": 3.95}, "O4": {"Vzz_1e21_V_per_m2": 21.7, "asymmetry": 0.29, "isotope": "17O", "quadrupole_coupling_size_MHz": 13.4, "highest_NQR_line_MHz": 3.96}, "O5": {"Vzz_1e21_V_per_m2": 21.4, "asymmetry": 0.46, "isotope": "17O", "quadrupole_coupling_size_MHz": 13.2, "highest_NQR_line_MHz": 3.83}, "O6": {"Vzz_1e21_V_per_m2": 20.3, "asymmetry": 0.89, "isotope": "17O", "quadrupole_coupling_size_MHz": 12.6, "highest_NQR_line_MHz": 3.39}, "O7": {"Vzz_1e21_V_per_m2": 21.4, "asymmetry": 0.35, "isotope": "17O", "quadrupole_coupling_size_MHz": 13.2, "highest_NQR_line_MHz": 3.88}}}, "structure": {"cell": {"a": 11.124, "b": 5.077, "c": 8.361}, "sites": [["Cu", "4b", 0.249, 0.2259, 0], ["N", "2a", 0, 0.2296, 0.0412], ["N", "2a", 0, 0.7812, 0.4735], ["N", "4b", 0.2105, 0.23, 0.67], ["O", "2a", 0, 0.0483, 0.9463], ["O", "2a", 0, 0.6658, 0.6002], ["O", "4b", 0.0962, 0.332, 0.0951], ["O", "4b", 0.096, 0.8489, 0.401], ["O", "4b", 0.2015, 0.3799, 0.7896], ["O", "4b", 0.2118, 0.3202, 0.5339], ["O", "4b", 0.2182, 0.9838, 0.6949]], "relaxed_in": "r²SCAN", "starting_structure": "a calculated one from the Materials Project"}, "ground_state": {"method": "r²SCAN", "program": "dft", "energy_above_hull_meV_per_atom": 0, "magnetic_order": "antiferromagnetic"}, "notes_on_the_results": {"notes": ["By Löwdin's projections, Cu's d orbitals hold 9.28 electrons, and dxy + dx²−y² − (dxz + dyz)/2 − dz² is −0.61, with z along the axis of Vzz. These counts move charge from anions to cations, so they compare only between sites with like neighbours, and to about 0.03 electron. A positive imbalance makes Vzz more positive, but uneven p orbitals, which aren't counted, often outweigh it.", "Where the asymmetry is near 1, Vzz's sign and axis say little.", "The remaining notes are on the crystal's structure and ground state.", "Without a U, the gap in r²SCAN of a compound with moments on an open d shell can be several times too narrow."]}, "run_times": {"this_property": ["r²SCAN single point with electric field gradients (36 atoms, 96 k-points, spin-polarised): 81 s on 16 vCPUs (AMD EPYC).", "r²SCAN single point (36 atoms, 96 k-points, spin-polarised): 1.7 min on 16 vCPUs (AMD EPYC).", "Together these used 49 vCPU-minutes."]}}